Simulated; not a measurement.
{"property": "hyperfine couplings of a paramagnetic defect, as ESR and ENDOR would see them", "host": "rutile GeO₂", "formula": "GeO2", "defect": "As on a site of Ge next to N on a site of O", "symbol": "As_Ge–N_O", "charge": 1, "spin_S": "1/2", "method": "Every coupling is calculated by DFT, and not measured, in the plane-wave PAW program VASP 6.6.1 (a patched build), with the tensors as in Szász, Hornos, Marsman and Gali (Phys. Rev. B 88, 075202). Each is under its method's name: the screened hybrid HSE06; DD-PBE0, an unscreened hybrid with a share of 1/ε∞ = 0.249 of exact exchange (with ε∞ from r²SCAN in our DFT code); the meta-GGA r²SCAN; or the GGA PBEsol. With less exact exchange a trapped carrier tends to spread further. The cell has 144 sites, on r²SCAN's lattice from our DFT code, with the Γ point alone, a cutoff of 400 eV and the PAW files As_GW, Ge_d_GW, N and O. The starting structure and the spin came from an earlier search over sites, shapes and spins, in r²SCAN and HSE06 in our DFT code. HSE06 relaxed it at that spin, aiming at forces under 0.05 eV/Å. Each method was then made self-consistent at that one structure and spin, from HSE06's orbitals. The contact term includes VASP's perturbative term for the core's polarisation at N and O, which VASP finds with a GGA's potential in every method. It leaves out the frozen core's polarisation at As and Ge. The calculation is scalar-relativistic, with no spin–orbit coupling, and so has no g shift and no orbital term. It has no vibrations either. Nuclear spins, moments and abundances are from EasySpin's table, after Stone (IAEA INDC(NDS)-0658 and 0650).", "lab_check": "For nuclei other than transition-metal guests' own, the method passed its check against 73 measured couplings of 45 centres: HSE06's median error in a coupling's size was 7%, with 65 within 30%. DD-PBE0's was 7%, r²SCAN's 10% and PBEsol's 19%. HSE06's median error in 16 measured quadrupole couplings' sizes was 8%, and 58 of 71 centres had the point group of their source's model. Signs weren't checked, and many of the measured values were read from abstracts or from others' tables. Another 8 measured centres have no finished calculation.", "known_error": "In tests in HSE06 on a few centres, the largest coupling of the atom with the most spin changed by up to 7% in a cell twice as large (5 centres, in SiC, AlN, Si₃N₄ and HfO₂), by up to 3% with a higher cutoff and finer grids (9 centres), and by under 1% when relaxed further (10). In the first two of those tests, weaker couplings changed by up to 11% and 6%. All of those were at the Γ point. For five more centres in smaller cells of InGaZnO₄, In₂O₃ and ZnO, three of them at a mean-value point, the higher cutoff and finer grids changed none by over 4%. In narrower gaps the spin reaches further, and the errors are larger: for Se⁺ in Si, in PBEsol, 512 sites on a mesh changed the nearest Si's coupling by about 20%, and a weaker one by over a factor of two. Each PAW file was tested on a few small radicals or free ions, against all-electron X2C in PySCF in the same functional, with the coupling's operator by our own code. Each isotope below has VASP's error in a for the worst test with s-like spin, and for the worst with pure p or d spin, whose a comes from polarisation alone, where there was such a test. Those errors are percentages of the all-electron HSE06 value, and a positive one lies on the side away from zero. With p or d spin, much of r²SCAN's and PBEsol's difference from HSE06 in a is this error in the core's treatment, so b and the atoms' spins compare the functionals more fairly. The field gradients weren't tested in that way. Quadrupole couplings of B, Zn, Ga, Ge and In may be somewhat off. Searching 61 defects again, with three times the random moves, found a lower state at 7 of their 183 stable charges (4%).", "definitions": "Couplings are for H = S·A·I, with the state's whole spin S, and include the sign of the isotope's magnetic moment. The isotropic part a is the contact term. The axial part b is half of the dipolar principal value of largest size, so an axial tensor has a + 2b along its axis and a − b across it. At g = 2, 28.0 MHz splits a line by 1 mT. Vzz is the electric field gradient's principal value of largest size, and η is |Vxx − Vyy|/|Vzz|. In the methods other than HSE06, b and Vzz are from the principal values whose axes lie nearest to HSE06's. An atom's spin is the net spin, in electrons, of all the space that is nearer to it than to any other atom, so a vacancy's is shared among its neighbours. The parts by angular momentum are those within its PAW sphere, which misses much of a diffuse orbital and can take in some of a neighbour's. Places are in Å from the defect's middle. They and the axes are in the Cartesian frame of the primitive cell below. A small v is a vacancy.", "structure_in_HSE06": {"in_words": "One As lies on a 6-fold site of Ge, with 5 O at 1.81 to 1.86 Å and 1 N at 1.88 Å. One N lies on a 3-fold site of O, with 1 As at 1.88 Å, 2 Ge at 1.93 to 1.97 Å and 1 O at 2.43 Å. Those two atoms are 1.88 Å apart.", "atoms_as_element_x_y_z_spin": ["As -0.44 0.44 -0.71 -0.01", "N 0.44 -0.44 0.71 0.89", "O -1.27 1.27 -2.09 0.00", "O 0.41 -0.41 -2.11 -0.01", "O -1.28 1.28 0.69 0.00", "O -1.74 -0.90 -0.69 0.02", "O 0.90 1.74 -0.69 0.02", "Ge -0.43 0.43 2.21 -0.01", "Ge 1.83 -1.83 0.74 -0.01"]}, "spin_on_all_atoms_by_element": {"HSE06": {"As": -0.01, "Ge": -0.01, "N": 0.89, "O": 0.13}, "DD-PBE0": {"As": -0.01, "Ge": -0.01, "N": 0.89, "O": 0.13}, "r²SCAN": {"As": -0.01, "Ge": -0.02, "N": 0.86, "O": 0.16}, "PBEsol": {"As": -0.01, "Ge": -0.01, "N": 0.75, "O": 0.28}}, "isotopes": {"¹⁴N": {"I": "1", "γ/2π_MHz/T": 3.078, "Q_barn": 0.02044, "natural_abundance_percent": 99.632, "tests_on_radicals": {"with s-like spin": {"all_electron_a_in_HSE06_MHz": 127, "VASP's_error_percent": {"HSE06": 2, "r²SCAN": 13, "PBEsol": 5}}, "with pure p spin": {"all_electron_a_in_HSE06_MHz": 26.2, "VASP's_error_percent": {"HSE06": 6, "r²SCAN": 67, "PBEsol": 22}}, "VASP's_error_in_b_in_HSE06_percent": 3}}, "⁷⁵As": {"I": "3/2", "γ/2π_MHz/T": 7.315, "Q_barn": 0.314, "natural_abundance_percent": 100.0, "tests_on_radicals": {"with s-like spin": {"all_electron_a_in_HSE06_MHz": 1127, "VASP's_error_percent": {"HSE06": 2, "r²SCAN": -3, "PBEsol": 3}}, "with pure p spin": {"all_electron_a_in_HSE06_MHz": -25.0, "VASP's_error_percent": {"HSE06": 43, "r²SCAN": 218, "PBEsol": -30}}, "VASP's_error_in_b_in_HSE06_percent": 1}}, "⁷³Ge": {"I": "9/2", "γ/2π_MHz/T": -1.49, "Q_barn": -0.19, "natural_abundance_percent": 7.73, "tests_on_radicals": {"with s-like spin": {"all_electron_a_in_HSE06_MHz": -209, "VASP's_error_percent": {"HSE06": -3, "r²SCAN": -4, "PBEsol": 0}}, "with pure p spin": {"all_electron_a_in_HSE06_MHz": -60.2, "VASP's_error_percent": {"HSE06": -12, "r²SCAN": -18, "PBEsol": 1}}, "VASP's_error_in_b_in_HSE06_percent": -1}}, "¹⁷O": {"I": "5/2", "γ/2π_MHz/T": -5.774, "Q_barn": -0.0256, "natural_abundance_percent": 0.038, "tests_on_radicals": {"with s-like spin": {"all_electron_a_in_HSE06_MHz": -275, "VASP's_error_percent": {"HSE06": 3, "r²SCAN": 15, "PBEsol": 6}}, "with pure p spin": {"all_electron_a_in_HSE06_MHz": -58.8, "VASP's_error_percent": {"HSE06": 5, "r²SCAN": 69, "PBEsol": 19}}, "VASP's_error_in_b_in_HSE06_percent": 2}}}, "about_the_shells": "No symmetry was imposed on the runs. The approximate point group has those of the crystal's operations that keep the nearby atoms within 0.07 Å (0.2 Å in a flexible network, if its bonds match), and the main spins and their couplings within 15%, in HSE06 or on a mesh if one was run. Spins and tensors are averaged over it, since the supercell and its k-point often have less symmetry than the defect. Where they split like nuclei by more than that, the group found is too low. A shell is the nuclei of one element that lie about as far from the defect's middle and whose principal values match within about 5% of the largest, by symmetry or by chance. Its values are their mean, and its place, neighbours and axis are those of one of them. Only the defect's own atoms, those with the most spin and the most strongly coupled are given, and none that lies nearly as close to the defect's image in the next cell. The values are for one frozen structure, whose spin can be gathered on fewer atoms than ESR finds. A real centre that hops or tunnels between like distortions shows their average, and one on another of the host's sites may differ.", "approximate_point_group": "Cs", "shells": [{"nucleus": "¹⁴N", "count": 1, "role": "the defect's own and the one with the most spin in HSE06", "place_Å": "0.44 -0.44 0.71", "neighbours": "1 As at 1.88 Å and 2 Ge at 1.93 to 1.97 Å", "spin_on_each_atom": {"HSE06": 0.892, "DD-PBE0": 0.893, "r²SCAN": 0.863, "PBEsol": 0.746}, "spin_in_its_sphere_in_HSE06": {"s": 0.024, "p": 0.59}, "isotropic_a_MHz": {"HSE06": 35.3, "DD-PBE0": 35.1, "r²SCAN": 61.2, "PBEsol": 23.1}, "core's_part_of_a_in_HSE06_MHz": -43.7, "axial_b_MHz": {"HSE06": 42.5, "DD-PBE0": 42.5, "r²SCAN": 41.9, "PBEsol": 35.5}, "principal_values_in_HSE06_MHz": [120, -7.59, -6.72], "axis_of_b_in_HSE06": "0.71 0.71 0.00", "quadrupole_coupling_eQVzz/h_MHz": {"HSE06": 3.3, "DD-PBE0": 3.32, "r²SCAN": 3.03, "PBEsol": 2.0}, "η_in_HSE06": 0.75}, {"nucleus": "⁷⁵As", "count": 1, "role": "the defect's own", "place_Å": "-0.44 0.44 -0.71", "from_the_nearest_atom_with_the_most_spin_Å": 1.88, "neighbours": "5 O at 1.81 to 1.86 Å and 1 N at 1.88 Å", "spin_on_each_atom": {"HSE06": -0.008, "DD-PBE0": -0.008, "r²SCAN": -0.009, "PBEsol": -0.006}, "spin_in_its_sphere_in_HSE06": {"s": -0.005, "p": -0.01}, "isotropic_a_MHz": {"HSE06": -104, "DD-PBE0": -103, "r²SCAN": -85.7, "PBEsol": -94.1}, "axial_b_MHz": {"HSE06": -4.21, "DD-PBE0": -4.2, "r²SCAN": -4.2, "PBEsol": -2.92}, "principal_values_in_HSE06_MHz": [-113, -102, -98.0], "axis_of_b_in_HSE06": "0.53 -0.53 0.66", "quadrupole_coupling_eQVzz/h_MHz": {"HSE06": -65.1, "DD-PBE0": -65.1, "r²SCAN": -62.6, "PBEsol": -62.3}, "η_in_HSE06": 0.57}, {"nucleus": "⁷³Ge", "count": 1, "place_Å": "-0.43 0.43 2.21", "from_the_nearest_atom_with_the_most_spin_Å": 1.93, "neighbours": "5 O at 1.85 to 1.94 Å and 1 N at 1.93 Å", "spin_on_each_atom": {"HSE06": -0.007, "DD-PBE0": -0.007, "r²SCAN": -0.008, "PBEsol": -0.005}, "spin_in_its_sphere_in_HSE06": {"s": -0.005, "p": -0.009, "d": 0.001}, "isotropic_a_MHz": {"HSE06": 17.0, "DD-PBE0": 16.9, "r²SCAN": 16.4, "PBEsol": 15.5}, "axial_b_MHz": {"HSE06": 0.48, "DD-PBE0": 0.48, "r²SCAN": 0.53, "PBEsol": 0.34}, "principal_values_in_HSE06_MHz": [18.0, 16.7, 16.4], "axis_of_b_in_HSE06": "-0.51 0.51 0.69", "quadrupole_coupling_eQVzz/h_MHz": {"HSE06": 31.4, "DD-PBE0": 31.4, "r²SCAN": 30.8, "PBEsol": 31.3}, "η_in_HSE06": 0.13}, {"nucleus": "¹⁷O", "count": 2, "place_Å": "-1.74 -0.90 -0.69", "from_the_nearest_atom_with_the_most_spin_Å": 2.63, "neighbours": "1 As at 1.86 Å and 2 Ge at 1.93 Å", "spin_on_each_atom": {"HSE06": 0.023, "DD-PBE0": 0.023, "r²SCAN": 0.026, "PBEsol": 0.034}, "spin_in_its_sphere_in_HSE06": {"s": 0.001, "p": 0.019}, "isotropic_a_MHz": {"HSE06": -6.77, "DD-PBE0": -6.75, "r²SCAN": -7.49, "PBEsol": -4.62}, "core's_part_of_a_in_HSE06_MHz": 3.21, "axial_b_MHz": {"HSE06": -4.58, "DD-PBE0": -4.57, "r²SCAN": -5.19, "PBEsol": -6.06}, "principal_values_in_HSE06_MHz": [-15.9, -2.49, -1.9], "axis_of_b_in_HSE06": "0.89 -0.08 0.45", "quadrupole_coupling_eQVzz/h_MHz": {"HSE06": 8.52, "DD-PBE0": 8.5, "r²SCAN": 8.3, "PBEsol": 7.96}, "η_in_HSE06": 0.53}, {"nucleus": "⁷³Ge", "count": 1, "place_Å": "1.83 -1.83 0.74", "from_the_nearest_atom_with_the_most_spin_Å": 1.97, "neighbours": "5 O at 1.86 to 1.88 Å and 1 N at 1.97 Å", "spin_on_each_atom": {"HSE06": -0.007, "DD-PBE0": -0.007, "r²SCAN": -0.009, "PBEsol": -0.006}, "spin_in_its_sphere_in_HSE06": {"s": -0.004, "p": -0.009, "d": -0.001}, "isotropic_a_MHz": {"HSE06": 11.5, "DD-PBE0": 11.4, "r²SCAN": 11.0, "PBEsol": 10.7}, "axial_b_MHz": {"HSE06": 0.4, "DD-PBE0": 0.4, "r²SCAN": 0.46, "PBEsol": 0.29}, "principal_values_in_HSE06_MHz": [12.3, 11.1, 11.1], "axis_of_b_in_HSE06": "0.71 -0.71 0.02", "quadrupole_coupling_eQVzz/h_MHz": {"HSE06": -10.6, "DD-PBE0": -10.6, "r²SCAN": -10.6, "PBEsol": -11.3}, "η_in_HSE06": 0.85}, {"nucleus": "¹⁷O", "count": 2, "place_Å": "0.92 1.77 2.17", "from_the_nearest_atom_with_the_most_spin_Å": 2.69, "neighbours": "3 Ge at 1.87 to 1.91 Å", "spin_on_each_atom": {"HSE06": 0.018, "DD-PBE0": 0.018, "r²SCAN": 0.02, "PBEsol": 0.027}, "spin_in_its_sphere_in_HSE06": {"s": 0.001, "p": 0.014}, "isotropic_a_MHz": {"HSE06": -5.28, "DD-PBE0": -5.28, "r²SCAN": -5.79, "PBEsol": -3.58}, "core's_part_of_a_in_HSE06_MHz": 2.42, "axial_b_MHz": {"HSE06": -3.46, "DD-PBE0": -3.45, "r²SCAN": -4.02, "PBEsol": -4.84}, "principal_values_in_HSE06_MHz": [-12.2, -1.97, -1.68], "axis_of_b_in_HSE06": "-0.05 0.90 0.44", "quadrupole_coupling_eQVzz/h_MHz": {"HSE06": 7.92, "DD-PBE0": 7.91, "r²SCAN": 7.69, "PBEsol": 7.49}, "η_in_HSE06": 0.11}, {"nucleus": "¹⁷O", "count": 1, "place_Å": "-1.28 1.28 0.69", "from_the_nearest_atom_with_the_most_spin_Å": 2.43, "neighbours": "1 As at 1.85 Å and 2 Ge at 1.94 Å", "spin_on_each_atom": {"HSE06": 0.0, "DD-PBE0": 0.0, "r²SCAN": 0.002, "PBEsol": 0.009}, "spin_in_its_sphere_in_HSE06": {"s": -0.001}, "isotropic_a_MHz": {"HSE06": 4.96, "DD-PBE0": 4.97, "r²SCAN": 5.15, "PBEsol": 4.09}, "core's_part_of_a_in_HSE06_MHz": 0.12, "axial_b_MHz": {"HSE06": -1.5, "DD-PBE0": -1.5, "r²SCAN": -1.88, "PBEsol": -2.67}, "principal_values_in_HSE06_MHz": [7.16, 5.77, 1.96], "axis_of_b_in_HSE06": "0.71 0.71 0.00", "quadrupole_coupling_eQVzz/h_MHz": {"HSE06": 8.5, "DD-PBE0": 8.49, "r²SCAN": 8.29, "PBEsol": 7.95}, "η_in_HSE06": 0.52}, {"nucleus": "¹⁷O", "count": 2, "place_Å": "0.94 -2.65 -0.70", "from_the_nearest_atom_with_the_most_spin_Å": 2.68, "neighbours": "3 Ge at 1.87 to 1.92 Å", "spin_on_each_atom": {"HSE06": 0.011, "DD-PBE0": 0.011, "r²SCAN": 0.014, "PBEsol": 0.022}, "spin_in_its_sphere_in_HSE06": {"p": 0.01}, "isotropic_a_MHz": {"HSE06": -1.58, "DD-PBE0": -1.56, "r²SCAN": -1.92, "PBEsol": -1.07}, "core's_part_of_a_in_HSE06_MHz": 1.63, "axial_b_MHz": {"HSE06": -2.51, "DD-PBE0": -2.5, "r²SCAN": -3.08, "PBEsol": -4.23}, "principal_values_in_HSE06_MHz": [-6.6, 1.1, 0.76], "axis_of_b_in_HSE06": "-0.43 0.77 0.47", "quadrupole_coupling_eQVzz/h_MHz": {"HSE06": 7.77, "DD-PBE0": 7.76, "r²SCAN": 7.54, "PBEsol": 7.34}, "η_in_HSE06": 0.09}], "agreement_between_methods": {"about": "Each is against HSE06. The overlap is 1 − Σ|s − s′|/Σ(|s| + |s′|) over all atoms, and is 1 where their spins are the same. The counts and the mean are over the shells above that have a principal value of 5 MHz or more in HSE06, and the mean is of the changes' sizes, in the principal value whose axis lies nearest to that of HSE06's largest. DD-PBE0 has nearly HSE06's share of exact exchange in this host, so their agreement is little test.", "DD-PBE0": {"overlap_of_the_atoms'_spins": 1.0, "shells_with_the_same_sign_of_a": "8 of 8", "same_strongest_shell": true, "mean_change_in_the_largest_principal_value_percent": 0}, "r²SCAN": {"overlap_of_the_atoms'_spins": 0.97, "shells_with_the_same_sign_of_a": "8 of 8", "same_strongest_shell": true, "mean_change_in_the_largest_principal_value_percent": 12}, "PBEsol": {"overlap_of_the_atoms'_spins": 0.86, "shells_with_the_same_sign_of_a": "8 of 8", "same_strongest_shell": false, "mean_change_in_the_largest_principal_value_percent": 14}}, "host_crystal": {"space_group": "P4_2/mnm", "primitive_cell_Å": ["0.0000 0.0000 2.8701", "4.4116 0.0000 0.0000", "0.0000 4.4116 0.0000"], "supercell_matrix": [[3, 0, 2], [-3, 2, 0], [-3, 0, 2]], "nearest_image_Å": 12.3}, "run_times": ["a rough start in PBEsol or PBEsol+U, an HSE06 relaxation, and the couplings in HSE06 and then in the three other methods, in VASP (144 atoms): 5,917 s on 16 vCPUs (AMD EPYC)."]}